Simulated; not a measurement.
{"formula": "BaCr(PO4)2", "space_group": "C2/m", "property": "lattice thermal conductivity", "of": {"temperature_K": 600}, "method": {"name": "the phonons' Boltzmann equation with three-phonon, four-phonon and isotope scattering but none by spins, and wave-like tunnelling between branches, on forces from r²SCAN+U", "program": "The DFT code, phono3py 4.13 and FourPhonon 1.3, with our own scripts for the force constants", "known_error": "In our test of r²SCAN near 300 K on 7 crystals with such strongly damped phonons, it was typically a factor of 1.4 from the measured value, and mostly too low. None of those was a metal or a magnet, or held hydrogen."}, "notes": ["The crystal is taken as perfectly ordered, and any mixing of its elements on one kind of site, as in a solid solution, would usually lower the conductivity, and greatly if their masses differ widely.", "The conductivity is a mean over directions, for the perfect lattice as it is at 0 K, whether or not that survives to this temperature.", "The force constants were fitted to the forces in 118 randomly displaced supercells, without the long-range forces of Born charges, for which the crystal's gap in r²SCAN+U is too narrow.", "The forces are those of the ferromagnetic state that was calculated, at 0 K. Heat that the spins carry is left out, and so is their scattering of phonons. That scattering would lower the lattice's part, above all where the spins are disordered. In our test at 300 K, MnF₂, MnO and MnTe, and NiO and Fe₂O₃ with a U, came out at 0.7 to 1.4 times their measured conductivities, but Cr₂O₃ at 3.4 times.", "The strongest bonds set the cubic forces' share, which says little of a loosely held atom.", "The carriers' medians are weighted by the heat that each mode carries, and that of the free path needn't be the product of the other two. These medians follow whichever modes still carry the heat, so more scattering can raise them.", "The carriers' speed along a direction is only its part that way, and the figures that name no direction are of the mean.", "Branches are counted from the lowest at each wavevector.", "The phonons' mesh has 630 wavevectors, and a listed mode's share of the heat is that of all its equivalent wavevectors together. The modes nearest Γ also stand for the longer waves that the mesh misses, so their shares, and those of the lowest frequencies, depend on the mesh. The four-phonon rates are sampled at random, so the lifetime and share of a mode that is scattered mostly that way can be far off.", "Tunnelling between branches is in the conductivity, and is left out of the shares of the heat and of the medians.", "An element's sites are numbered in the order in which the structure lists them.", "The heat capacity and the diffusivity too are the vibrations' alone.", "Wavevectors q are in the reciprocal axes of the conventional cell.", "The remaining notes are on the crystal's structure and ground state.", "r²SCAN+U can choose the wrong magnetic order, or give one to a crystal that really has none."], "caution": "Some of these results are doubtful; see the notes after them.", "structure": {"cell": {"a": 7.968, "b": 5.172, "c": 7.744, "beta": 95.67}, "sites": [["Ba", "2a", 0, 0, 0], ["Cr", "2c", 0, 0, 0.5], ["P", "4i", 0.373, 0, 0.7012], ["O", "4i", 0.2302, 0, 0.5504], ["O", "4i", 0.3167, 0, 0.8822], ["O", "8j", 0.0194, 0.2556, 0.3201]], "relaxed_in": "r²SCAN+U (U = 1 eV on Cr)", "starting_structure": "a calculated one, made by putting other elements into a structure from the Materials Project or the Crystallography Open Database and relaxing it with the learned potential PET-OMat"}, "values": {"conductivity_W_per_m_K": 1.8, "conductivity_by_axis_W_per_m_K": {"a": 1.6, "b": 2.6, "c": 1.1}, "principal_conductivities_W_per_m_K": [1.1, 1.7, 2.6], "isotopically_pure_conductivity_W_per_m_K": 1.8, "conductivity_in_100_nm_grains_W_per_m_K": 1.6, "conductivity_by_axis_within_one_100_nm_grain_W_per_m_K": {"a": 1.5, "b": 2.4, "c": 0.97}, "frequency_below_which_heat_is_carried_in_100_nm_grains_cm-1": {"50%": 121, "90%": 424}, "percent_of_heat_by_the_lowest_three_branches_in_100_nm_grains": 41, "lattice_thermal_diffusivity_mm2_per_s": 0.65, "isochoric_heat_capacity_MJ_per_m3_K": 2.73, "heat_carriers": {"median_free_path_nm": 1.9, "median_speed_km_per_s": 2.7, "median_lifetime_ps": 0.78, "percent_of_heat_capacity_that_carries_half_the_heat": 3.5}, "heat_carriers_along_the_best_direction": {"median_speed_km_per_s": 2.3, "median_lifetime_ps": 0.54, "percent_of_heat_capacity_that_carries_half_the_heat": 3.5}, "heat_carriers_along_the_worst_direction": {"median_speed_km_per_s": 2.0, "median_lifetime_ps": 3.5, "percent_of_heat_capacity_that_carries_half_the_heat": 0.19}, "frequency_below_which_heat_is_carried_cm-1": {"50%": 99, "90%": 411}, "percent_of_heat_by_frequency_cm-1": {"0 to 100": 50, "100 to 200": 18, "200 to 300": 13, "300 to 400": 8, "400 to 500": 5, "500 to 600": 3, "over 600": 3}, "percent_of_heat_by_branch": {"1": 15, "2": 18, "3": 15, "4": 4, "5": 5, "6": 3, "7 to 36": 41}, "modes_that_carry_the_most_heat": [{"branch": 3, "at": "q = (0, 0, 1/7)", "equivalent_wavevectors": 2, "frequency_cm-1": 34, "speed_km_per_s": 5.6, "lifetime_ps": 12, "percent_of_heat": 3.3}, {"branch": 1, "at": "q = (0, 1/9, 0)", "equivalent_wavevectors": 2, "frequency_cm-1": 25, "speed_km_per_s": 3.3, "lifetime_ps": 23, "percent_of_heat": 2.9}, {"branch": 2, "at": "q = (1/5, 0, −1/7)", "equivalent_wavevectors": 2, "frequency_cm-1": 29, "speed_km_per_s": 3.0, "lifetime_ps": 21, "percent_of_heat": 2.1}, {"branch": 3, "at": "q = (1/5, 0, 0)", "equivalent_wavevectors": 2, "frequency_cm-1": 42, "speed_km_per_s": 5.1, "lifetime_ps": 5.5, "percent_of_heat": 2.0}, {"branch": 3, "at": "q = (0, 1/9, 0)", "equivalent_wavevectors": 2, "frequency_cm-1": 49, "speed_km_per_s": 5.5, "lifetime_ps": 5.4, "percent_of_heat": 1.9}, {"branch": 2, "at": "q = (0, 1/9, 1/7)", "equivalent_wavevectors": 4, "frequency_cm-1": 33, "speed_km_per_s": 3.2, "lifetime_ps": 8.8, "percent_of_heat": 1.7}, {"branch": 2, "at": "q = (1/5, 0, 0)", "equivalent_wavevectors": 2, "frequency_cm-1": 26, "speed_km_per_s": 3.1, "lifetime_ps": 13, "percent_of_heat": 1.7}, {"branch": 1, "at": "q = (0, 1/9, 1/7)", "equivalent_wavevectors": 4, "frequency_cm-1": 31, "speed_km_per_s": 3.2, "lifetime_ps": 7.5, "percent_of_heat": 1.4}], "heat_capacity_weighted_anharmonic_linewidth_percent_of_frequency": 5.0, "cubic_forces_at_classical_thermal_displacements_percent_of_harmonic": 20, "four_phonon_percent_of_heat_carrying_phonons_scattering": 21, "tunnelling_percent_of_conductivity": 25}, "ground_state": {"method": "r²SCAN+U", "program": "dft", "energy_above_hull_meV_per_atom": 7, "magnetic_order": "ferromagnetic", "kind_of_order_is_decided_in_this_method": false}, "notes_on_the_results": {"notes": ["The direction of the lowest principal value lies 10° from the normal to a and b.", "The conductivity would be 27% higher without four-phonon scattering, and unchanged in the relaxation-time approximation.", "Our own correction for the longest sound waves, which phono3py's mesh samples poorly, gives 8% of the conductivity.", "The grains' walls are taken to scatter every phonon. The conductivity in grains includes 0.44 W/(m K) of tunnelling, which was calculated again with the walls' scattering added to the modes' widths. The values by axis within one grain include tunnelling.", "Tunnelling isn't calculated again for the mean values without four-phonon scattering and with one isotope of each element, but is held at 0.44 W/(m K).", "By the fitted force constants, the lowest optical mode at Γ is 80 cm⁻¹, moving the atoms mostly along a, with 62% of its kinetic energy on Ba, 17% on O (10% on O3) and 12% on Cr; and the lowest mode of the waves that double the cell, at q = (1, 0, 1/2), is 29 cm⁻¹, moving the atoms mostly along b, with 65% of its kinetic energy on Ba and 33% on O (27% on O3). Under 40 cm⁻¹ the fit can be off by tens of cm⁻¹, and can hide a weak instability. A mode can be low because its atoms are heavy, so these shares needn't show which atom is held most loosely.", "At 600 K its phonons are strongly damped. Heat then also shifts their frequencies, which is left out, and can change the value by a third or more.", "A separate calculation of its harmonic spectrum, by frozen waves, found no imaginary mode at its own wavevectors.", "The remaining notes are on the crystal's structure and ground state.", "The magnetic order is undecided, since the lowest states are too close to rank with confidence.", "In our tests on oxides of tetravalent or pentavalent Cr, so narrow a gap in r²SCAN with a U was typically a quarter of HSE06's. So it may be several times too narrow, though the only one that we could set against measurement was too wide."]}, "run_times": {"this_property": ["Drawing of randomly displaced supercells: 2 s on 4 vCPUs (Intel Xeon).", "r²SCAN+U single point, 122 runs (spin-polarised): from 17 s (36 atoms, 3×3×3 k-mesh) to 4.5 min (60 atoms, 24 k-points) on 16 vCPUs (AMD EPYC), summing to 2.4 h.", "phono3py and FourPhonon, phonon Boltzmann transport with three-phonon scattering and randomly sampled four-phonon processes, after a fit of force constants to given forces (12 atoms, 630 three-phonon q-points): 7.7 min on 16 vCPUs (AMD EPYC).", "Together these used 40 vCPU-hours."]}}